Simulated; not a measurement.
{"formula": "SnReF6", "space_group": "Fm-3m", "property": "electric field gradients and quadrupole couplings", "method": {"name": "r²SCAN", "program": "dft", "known_error": "In our tests on 74 crystals, none a known magnet or with a U, 83 quadrupole couplings lay typically 10% from the measured ones, but small ones can be far off, and in four salts with nearly degenerate d orbitals Fe's Mössbauer splittings were mostly 1.6 to 3 times too large."}, "notes": ["The gradients are for atoms at rest. Vzz is the tensor's principal value of largest size.", "Spin–orbit coupling is left out, which can move the gradients at and beside Sn and Re. In our tests it moved some heavy elements' by next to nothing, and Bi's in Bi₂Se₃ by over half.", "The gradients are those of the magnetic state, whose order, uneven filling of the orbitals or slight distortion can give a site a gradient or an asymmetry that the structure's symmetry forbids. Where it makes a site's atoms differ, the largest is given.", "The remaining notes are on the crystal's structure and ground state.", "With spin–orbit coupling a gap in r²SCAN is usually too narrow, so it needn't be nearer the real one than the gap without.", "The magnetic orders were compared without spin–orbit coupling, which is strong on Re, and can change which is lowest.", "r²SCAN can choose the wrong magnetic order, or give one to a crystal that really has none."], "caution": "The crystal's structure or ground state is in some doubt; see the notes after the results.", "values": {"sites": {"Sn": {"Vzz_1e21_V_per_m2": 0.0}, "Re": {"Vzz_1e21_V_per_m2": null}, "F": {"Vzz_1e21_V_per_m2": 13.4, "asymmetry": 0.0, "Vzz_axis": "along ⟨100⟩ (towards a neighbouring Re)"}}}, "structure": {"cell": {"a": 8.679}, "sites": [["Sn", "4a", 0, 0, 0], ["Re", "4b", 0.5, 0.5, 0.5], ["F", "24e", 0.2739, 0, 0]], "relaxed_in": "r²SCAN", "starting_structure": "a calculated one, made by putting other elements into a structure from the Materials Project or the Crystallography Open Database and relaxing it with the learned potential PET-OMat"}, "ground_state": {"method": "r²SCAN", "program": "dft", "energy_above_hull_meV_per_atom": 68, "magnetic_order": "antiferromagnetic"}, "notes_on_the_results": {"notes": ["In 10²¹ V/m², Vzz comes out as +0.05 (asymmetry 0.00) at Re. That isn't given as a value, since this run lacks the harder PAW data that we use for that element.", "Among the atoms of F, Vzz lies along 3 different directions.", "By Löwdin's projections, F's p orbital along the axis of Vzz holds 1.73 electrons, and the two across it 1.94 each on average. These counts move charge from anions to cations, so they compare only between sites with like neighbours, and to about 0.03 electron. In our tests such counts followed large changes of a gradient, but not always those of about 10%.", "The remaining notes are on the crystal's structure and ground state.", "Another structure of this formula, one built by analogy with a form of MnSnF₆, in space group R-3, lies 14 meV per atom below the crystal.", "Without a U, the gap in r²SCAN of a compound with moments on an open d shell can be several times too narrow."]}, "run_times": {"this_property": ["r²SCAN single point with electric field gradients (16 atoms, 108 k-points, spin-polarised): 18 s on 4 vCPUs (AMD EPYC).", "r²SCAN single point (16 atoms, 108 k-points, spin-polarised): 21 s on 4 vCPUs (AMD EPYC).", "Together these used 2.6 vCPU-minutes."]}}